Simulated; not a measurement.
{"material": "I4₁/amd Sn(101) on I4₁md NbP(101)", "family": "joints between two conductors", "design": {"substrate": "NbP", "film": "Sn", "fit": 1}, "method": "One abrupt interface between two stoichiometric slabs in vacuum, at 0 K, with the film strained to the substrate. Indices are on the axes of each space group's standard setting. Each crystal was relaxed beforehand in r²SCAN+rVV10 in VASP. The learned potential PET-MAD ranked its faces and endings, and with D3 chose the arrangement, and but for magnetic metals and some other magnets set the film's thinning and inner displacements and each slab's far face, which DFT holds as they are. r²SCAN+rVV10 in our DFT code (PAW, 480 eV, dipole correction) relaxed up to 6 Å on each side of the interface, and the same atoms of each slab alone, for up to three pairs of endings. The values are those of the pair with the highest work of separation less the cost of its two cuts, which is the potential's less what the bare slabs gain in DFT.", "check_against_measurements": {"summary": "The works were compared with published values for 30 pairs. The 6 pairs of solid elements, whose values rest on estimated surface energies, were 0.27 J/m² off (root mean square), but the 24 of a metal on a carbide, nitride or boride, mostly measured as liquid drops and then raised by 28% (the median by which the solid metals' calculated surface energies exceed their liquids' measured surface tensions), were 1.3 J/m² too high on average, and their differences hardly beat predicting none (1.15 against 1.26 J/m²). The work functions of 41 faces, nearly all of elements, were 0.31 eV off, and 0.11 eV too low on average. Works between other compounds, and the distance, are unchecked. About a fifth of the library was added after this comparison: most of its magnets, ordered alloys and semimetals, every crystal of over 24 atoms, and those with Pr, Nd or a noble gas.", "properties": {"work of separation": {"bar": "missed, with an error in a change of 1.18 J/m², against a bar of 0.45 and 1.44 for predicting no change", "least_change_taken_as_resolved": "1.45 J/m²"}, "contact potential": {"bar": "missed, with an error in a change of 0.41 eV, against a bar of 0.30 and 0.82 for predicting no change", "least_change_taken_as_resolved": "0.45 eV"}}}, "warnings": ["Nothing tests how far the two crystals would react in time, or whether this interface could be grown. Other faces, endings or oxygen contents can give very different values."], "caution": "Some of these results are doubtful; see the notes after them.", "substrate": {"formula": "NbP", "space_group": "I4_1md", "lattice_lengths_A": [3.334, 3.334, 11.399], "face": "(101)", "cells_in_the_ending": 1, "outer_planes_before_relaxing": "P, Nb at 0.5 Å, Nb at 1.3 Å, P at 2.4 Å", "on_the_relaxed_bare_face": "each element's outermost atom lies at a depth of 0.0 Å for P and 0.5 Å for Nb", "bare_work_function_eV": 4.51}, "film": {"formula": "Sn", "space_group": "I4_1/amd", "lattice_lengths_A": [5.836, 5.836, 3.185], "face": "(101)", "cells_in_the_ending": 1, "outer_planes_before_relaxing": "Sn, Sn at 0.7 Å, Sn at 2.8 Å", "note": "The lattice lengths are the unstrained crystal's, and the bare levels the strained film's.", "bare_work_function_eV": 4.07}, "fit": "4 cells of Sn(101) on 4 of NbP(101), with [10-1] along [010], in 79.2 Å² and 104 atoms; the film is strained by +1.7% and +0.3% in the plane and −0.6% along its normal", "values": {"work_of_separation_J_per_m2": 1.95, "shortest_distance_across_A": 2.64, "contact_potential_eV": -0.44}, "standard_errors": {}, "definitions": {"work_of_separation_J_per_m2": "The energy to part the interface into two relaxed slabs, with the film still strained.", "shortest_distance_across_A": "The shortest distance between an atom of the substrate and one of the film.", "contact_potential_eV": "The film's work function less the substrate's, on the bare faces that join."}, "search": ["the learned potential PET-MAD, with D3's dispersion, relaxed 32 placings of 2 pairs of endings, and has a work of separation of 2.18 J/m² for this one", "NbP ends, before relaxing and in one cell of its face, in P, Nb at 0.5 Å, Nb at 1.3 Å, P at 2.4 Å", "Sn ends, before relaxing and in one cell of its face, in Sn, Sn at 0.7 Å, Sn at 2.8 Å"], "other_endings": ["in the same DFT with NbP ending in P, P at 0.8 Å, Nb at 1.3 Å, Nb at 2.1 Å, which ranks 0.50 J/m² behind: contact potential −1.43 eV and work of separation 1.62 J/m², with a bare work function of 5.50 eV for NbP and Sn–P nearest across (its joined cell's furthest atom, of Sn, moved 0.93 Å)"], "bonding": "shortest distance across 2.64 Å (Sn–P, the film's atom first); contacts within 1.17 times their covalent radii and 0.7 Å of both atoms' shortest: Sn–P 10.1 per nm² at 2.64–2.86 Å, Sn–Nb 20.2 per nm² at 2.96–3.17 Å", "structure": {"cell_A": [[-6.669, 0.0, 0.0], [0.0, -11.876, 0.0], [0.0, 0.0, 38.4]], "symbols": "P Nb Nb P P Nb Nb P P Nb Nb P P Nb Nb P P Nb Nb P P Nb Nb P P Nb Nb P P Nb Nb P P Nb Nb P P Nb Nb P P Nb Nb P P Nb Nb P P Nb Nb P P Nb Nb P P Nb Nb P P Nb Nb P Sn Sn Sn Sn Sn Sn Sn Sn Sn Sn Sn Sn Sn Sn Sn Sn Sn Sn Sn Sn Sn Sn Sn Sn Sn Sn Sn Sn Sn Sn Sn Sn Sn Sn Sn Sn Sn Sn Sn Sn", "substrate_atoms": 64, "positions_from_the_learned_potential_A": [[-3.35, -4.17, 6.71], [-5.0, -0.31, 7.91], [-5.0, -3.64, 8.55], [-3.33, -1.77, 9.06], [-3.34, -4.96, 9.94], [-5.0, -1.34, 10.97], [-5.0, -4.53, 11.78], [-3.33, -2.7, 12.31], [-3.33, -5.91, 13.11], [-5.0, -2.28, 14.17], [-4.99, -5.48, 14.97], [-3.32, -3.65, 15.48], [-5.01, -0.92, 16.3], [-4.98, -3.21, 17.32], [-3.35, -0.55, 18.15], [-3.31, -4.65, 18.53], [-0.01, -4.17, 6.71], [-1.66, -0.31, 7.91], [-1.67, -3.64, 8.55], [-6.67, -1.77, 9.06], [-0.0, -4.96, 9.94], [-1.67, -1.34, 10.97], [-1.67, -4.53, 11.78], [-6.67, -2.7, 12.31], [-6.67, -5.91, 13.11], [-1.66, -2.28, 14.17], [-1.66, -5.48, 14.98], [-6.66, -3.65, 15.49], [-1.68, -0.93, 16.3], [-1.66, -3.21, 17.33], [-0.03, -0.55, 18.14], [-6.62, -4.66, 18.43], [-1.68, -10.11, 6.71], [-3.33, -6.24, 7.91], [-3.33, -9.58, 8.55], [-1.67, -7.71, 9.06], [-1.67, -10.9, 9.94], [-3.33, -7.28, 10.97], [-3.33, -10.47, 11.78], [-1.67, -8.64, 12.31], [-1.67, -11.85, 13.11], [-3.34, -8.22, 14.17], [-3.34, -11.42, 14.97], [-1.67, -9.58, 15.49], [-3.33, -6.85, 16.31], [-3.34, -9.14, 17.34], [-1.64, -6.47, 18.14], [-1.7, -10.61, 18.48], [-5.01, -10.11, 6.71], [-6.67, -6.24, 7.91], [-0.0, -9.58, 8.55], [-5.0, -7.71, 9.06], [-5.0, -10.9, 9.94], [-6.67, -7.28, 10.97], [-6.67, -10.47, 11.78], [-5.0, -8.64, 12.31], [-5.0, -11.85, 13.11], [-6.67, -8.22, 14.17], [-0.01, -11.42, 14.97], [-5.01, -9.58, 15.49], [-6.64, -6.86, 16.31], [-0.01, -9.15, 17.34], [-4.96, -6.48, 18.18], [-5.04, -10.62, 18.45], [-4.48, -4.77, 31.69], [-0.78, -4.77, 31.39], [-2.8, -4.78, 29.12], [-5.85, -4.78, 28.71], [-1.28, -4.78, 26.42], [-4.25, -4.78, 25.77], [-6.38, -4.73, 23.61], [-2.75, -4.82, 23.24], [-4.88, -4.82, 20.79], [-1.45, -4.68, 20.59], [-4.48, -10.71, 31.69], [-0.78, -10.71, 31.39], [-2.8, -10.72, 29.12], [-5.85, -10.72, 28.71], [-1.28, -10.71, 26.42], [-4.25, -10.71, 25.77], [-6.17, -10.78, 23.56], [-2.43, -10.69, 23.41], [-3.5, -10.7, 20.64], [-0.07, -10.66, 20.62], [-1.15, -7.74, 31.69], [-4.12, -7.74, 31.39], [-6.14, -7.75, 29.12], [-2.51, -7.75, 28.71], [-4.61, -7.75, 26.42], [-0.91, -7.74, 25.77], [-3.08, -7.76, 23.13], [-6.04, -7.73, 23.09], [-6.66, -7.82, 20.14], [-3.25, -7.85, 20.13], [-1.15, -1.8, 31.69], [-4.12, -1.81, 31.39], [-6.14, -1.81, 29.12], [-2.51, -1.81, 28.71], [-4.61, -1.81, 26.42], [-0.91, -1.81, 25.77], [-2.48, -1.79, 23.15], [-5.48, -1.81, 23.06], [-1.68, -1.85, 20.2], [-5.04, -1.99, 20.08]], "relaxed_positions_A": [[-3.35, -4.17, 6.71], [-5.0, -0.31, 7.91], [-5.0, -3.64, 8.55], [-3.33, -1.77, 9.06], [-3.34, -4.96, 9.94], [-5.0, -1.34, 10.97], [-5.0, -4.53, 11.78], [-3.33, -2.7, 12.31], [-3.33, -5.91, 13.11], [-5.0, -2.27, 14.17], [-5.0, -5.48, 14.98], [-3.33, -3.65, 15.5], [-5.02, -0.92, 16.32], [-4.99, -3.21, 17.35], [-3.36, -0.53, 18.16], [-3.31, -4.64, 18.57], [-0.01, -4.17, 6.71], [-1.66, -0.31, 7.91], [-1.67, -3.64, 8.55], [-6.67, -1.77, 9.06], [-0.0, -4.96, 9.94], [-1.67, -1.34, 10.97], [-1.67, -4.53, 11.78], [-6.67, -2.7, 12.31], [-6.67, -5.91, 13.11], [-1.67, -2.27, 14.17], [-1.66, -5.48, 14.98], [-6.66, -3.65, 15.5], [-1.68, -0.92, 16.32], [-1.66, -3.21, 17.35], [-0.03, -0.53, 18.16], [-6.62, -4.65, 18.52], [-1.68, -10.11, 6.71], [-3.33, -6.24, 7.91], [-3.33, -9.58, 8.55], [-1.67, -7.71, 9.06], [-1.67, -10.9, 9.94], [-3.33, -7.28, 10.97], [-3.33, -10.47, 11.78], [-1.67, -8.64, 12.31], [-1.67, -11.85, 13.11], [-3.34, -8.21, 14.18], [-3.34, -11.41, 14.97], [-1.67, -9.58, 15.5], [-3.33, -6.85, 16.33], [-3.35, -9.14, 17.36], [-1.65, -6.45, 18.16], [-1.7, -10.59, 18.54], [-5.01, -10.11, 6.71], [-6.67, -6.24, 7.91], [0.0, -9.58, 8.55], [-5.0, -7.71, 9.06], [-5.0, -10.9, 9.94], [-6.67, -7.28, 10.97], [-6.67, -10.47, 11.78], [-5.0, -8.64, 12.31], [-5.0, -11.85, 13.11], [-6.67, -8.21, 14.18], [-0.01, -11.41, 14.98], [-5.01, -9.58, 15.5], [-6.65, -6.85, 16.33], [-0.01, -9.15, 17.36], [-4.97, -6.46, 18.18], [-5.03, -10.6, 18.52], [-4.49, -4.71, 31.85], [-0.79, -4.71, 31.55], [-2.81, -4.72, 29.27], [-5.85, -4.72, 28.87], [-1.29, -4.72, 26.57], [-4.25, -4.72, 25.92], [-6.3, -4.65, 23.72], [-2.6, -4.77, 23.44], [-4.91, -4.81, 20.81], [-1.53, -4.72, 20.64], [-4.49, -10.65, 31.85], [-0.79, -10.65, 31.55], [-2.81, -10.66, 29.27], [-5.85, -10.66, 28.87], [-1.29, -10.65, 26.57], [-4.25, -10.65, 25.92], [-6.16, -10.67, 23.69], [-2.42, -10.64, 23.54], [-3.43, -10.72, 20.68], [-0.05, -10.7, 20.67], [-1.15, -7.68, 31.85], [-4.12, -7.68, 31.55], [-6.14, -7.69, 29.27], [-2.52, -7.69, 28.87], [-4.62, -7.68, 26.57], [-0.92, -7.68, 25.92], [-3.07, -7.7, 23.25], [-6.07, -7.65, 23.19], [-6.67, -7.83, 20.19], [-3.28, -7.85, 20.19], [-1.15, -1.74, 31.85], [-4.12, -1.74, 31.55], [-6.14, -1.75, 29.27], [-2.52, -1.75, 28.87], [-4.62, -1.75, 26.57], [-0.92, -1.75, 25.92], [-2.43, -1.75, 23.24], [-5.46, -1.71, 23.2], [-1.71, -1.87, 20.22], [-5.05, -1.96, 20.16]], "largest_force_eV_per_A": 0.046}, "notes_on_the_results": {"warnings": ["The joined cell has rearranged, moving an atom of Sn in Sn by 1.8 Å, and another search could end elsewhere.", "In the joined cell, through much of the slab of Sn, some distances between neighbours have changed by about 0.4 Å beyond any strain, so it may no longer have the structure that is named."]}, "run_times": ["structure search with the learned potential PET-MAD and D3 (104 atoms): 201 s on 16 vCPUs (AMD EPYC).", "r²SCAN+rVV10 relaxation of a slab in our DFT code, 5 runs (40 to 104 atoms): 64 to 271 s each on 16 vCPUs (AMD EPYC, Intel Xeon).", "r²SCAN+rVV10 single point of a slab in our DFT code, 5 runs (40 to 104 atoms): 44 to 256 s each on 16 vCPUs (AMD EPYC)."]}